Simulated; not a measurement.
{"formula": "MgNiCuIn", "space_group": "F-43m", "property": "orbital make-up of the electronic states", "method": {"name": "r²SCAN, with Löwdin's projections of the states", "program": "our DFT code", "known_error": "In our tests on 61 crystals, our DFT code and VASP agreed within 0.05 eV on a centre and 1 point on a share nine times in ten, but another choice of orbitals often changes a share by 10 to 60% of itself, and typically moves a centre by 0.1 eV, or by 0.3 for an early metal's d and 0.7 for a metal's p."}, "notes": ["Our DFT code projects the states on free atoms' orbitals, made orthogonal by Löwdin's method, and our own script averages over energy, so counts and shares are approximate.", "A shell's centre is the mean energy of the middle 80% of its filled states, over all its element's atoms, and its marks are the means around their 10% and 90% points. Its count includes its share of the bonds, so a formally empty shell has one too.", "Energies are from the Fermi level, and states are counted down to −12 eV, or −17 for In 5s and In 5p. A shell may have gaps between its marks, so its centre is a mean and needn't be a level. Weight in a distant band can pull a mark far out, and the centre too.", "Densities of states are of both spins, and are converged to about 5%, except beside narrow peaks and in dips. Those at the Fermi level are averaged over about 0.1 eV, so beside a steep edge they take in its tail.", "The rest of the states lies in shells that aren't named, such as most elements' outer s, or in no orbital, as between the atoms. Most metals' empty p shells aren't projected on, so their neighbours' counts and shares take in part of that weight.", "These states are calculated without spin–orbit coupling, which would split In 5p."], "values": {"filled_shells": {"Ni 3d": {"electrons_per_atom": 9.1, "centre_eV": -1.54, "lower_mark_eV": -2.6, "upper_mark_eV": -0.8}, "Cu 3d": {"electrons_per_atom": 9.8, "centre_eV": -3.43, "lower_mark_eV": -4.1, "upper_mark_eV": -2.5}, "In 5s": {"electrons_per_atom": 1.4, "centre_eV": -6.52, "lower_mark_eV": -8.7, "upper_mark_eV": -2.5}, "In 5p": {"electrons_per_atom": 3.1, "centre_eV": -3.34, "lower_mark_eV": -6.2, "upper_mark_eV": -0.7}}, "states_at_the_fermi_level_per_eV_per_atom": 0.36, "mean_states_per_eV_per_atom_in_ranges_from_the_fermi_level": {"−1.5 to 0 eV": 1.05, "−0.3 to 0 eV": 0.41, "0 to 0.3 eV": 0.33, "0 to 1.5 eV": 0.25}, "shares_at_the_fermi_level_percent": {"Ni 3d": 39, "In 5p": 32, "Cu 3d": 5, "In 5s": 5, "the rest": 19}, "states_at_the_fermi_level_per_eV_per_atom_of_its_element": {"Ni 3d": 0.56, "Cu 3d": 0.076, "In 5s": 0.067, "In 5p": 0.46}}, "structure": {"cell": {"a": 6.204}, "sites": [["Mg", "4a", 0, 0, 0], ["Ni", "4c", 0.25, 0.25, 0.25], ["Cu", "4d", 0.75, 0.75, 0.75], ["In", "4b", 0.5, 0.5, 0.5]], "relaxed_in": "r²SCAN", "starting_structure": "a calculated one from the Open Quantum Materials Database"}, "ground_state": {"method": "r²SCAN", "program": "our DFT code", "energy_above_hull_meV_per_atom": 44, "magnetic_order": "none"}, "notes_on_the_results": {"notes": ["Within 1.5 eV of the Fermi level the density of states, per eV and atom and averaged over about 0.1 eV, is highest (3.61) at −1.45 eV. It stays above half of that from −1.63 to −1.27 eV, which reaches beyond those 1.5 eV. Within 1.5 eV of the Fermi level it is lowest (0.19) at +1.20 eV."]}, "run_times": {"this_property": ["Our DFT code, r²SCAN single point with density of states (4 atoms, 10×10×10 k-mesh, 18×18×18 k-mesh for the density of states): 17 s on 4 vCPUs (AMD EPYC)."]}}